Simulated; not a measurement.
{"formula": "Fr2PtI6", "space_group": "Fm-3m", "property": "band gap", "method": {"name": "HSE06, without phonons or spin–orbit coupling, but for the values that name the coupling", "program": "dft", "known_error": "In our tests on nine compounds of Pd, Pt or Ir without moments, none an oxide, fluoride or chloride, HSE06 missed the measured gap by 0.3 eV on average, either way."}, "notes": ["The change that spin–orbit coupling makes to the gap is from HSE06 made self-consistent with it.", "The remaining notes are on the crystal's structure and ground state.", "Nearly all the compounds of Fr from which the hull is built are copies of like elements' compounds, so a missing competing phase is likelier than usual."], "values": {"band_gap_eV": 1.24, "gap_type": "indirect, but nearly direct", "valence_top_at": "Γ", "conduction_bottom_at": "X", "least_direct_gap_eV": 1.26, "least_direct_gap_at": "X", "band_gap_with_spin_orbit_eV": 1.06, "gap_type_with_spin_orbit": "indirect", "least_direct_gap_with_spin_orbit_eV": 1.29}, "structure": {"cell": {"a": 11.431}, "sites": [["Fr", "8c", 0.25, 0.25, 0.25], ["Pt", "4a", 0, 0, 0], ["I", "24e", 0.236, 0, 0]], "relaxed_in": "r²SCAN+rVV10", "starting_structure": "a guess, made by putting other elements into another crystal's structure, with its cell estimated from like compounds, by learned potentials and a fit to DFT's volumes"}, "ground_state": {"method": "r²SCAN+rVV10", "program": "dft", "energy_above_hull_meV_per_atom": 0, "band_gap_eV": 0.64, "band_gap_with_spin_orbit_eV": 0.54, "magnetic_order": "none"}, "run_times": {"this_property": ["HSE06 single point with band energies (9 atoms, 3×3×3 k-mesh, bands at 3 k-points): 11 s on 32 vCPUs (Intel Xeon).", "HSE06 single point (9 atoms, 2×2×2 k-mesh): 9 s on 16 vCPUs (Intel Xeon).", "HSE06+SOC single point (9 atoms, 2×2×2 k-mesh): 1.9 min on 32 vCPUs (Intel Xeon).", "Together these used 70 vCPU-minutes."]}}